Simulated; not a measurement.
{"formula": "CsK2RuCl8", "space_group": "P2/m", "property": "electric field gradients and quadrupole couplings", "method": {"name": "r²SCAN+rVV10", "program": "dft", "known_error": "In our tests on 74 crystals, none a known magnet or with a U, 83 quadrupole couplings lay typically 10% from the measured ones, but small ones can be far off, and in four salts with nearly degenerate d orbitals Fe's Mössbauer splittings were mostly 1.6 to 3 times too large."}, "notes": ["The gradients are for atoms at rest. Vzz is the tensor's principal value of largest size. A coupling is the size of eQVzz/h, for the isotope's tabulated quadrupole moment Q (Stone, IAEA, INDC(NDS)-0833, 2021). A site's number counts its element's sites in the structure's order.", "The gradients are those of the magnetic state, whose order, uneven filling of the orbitals or slight distortion can give a site a gradient or an asymmetry that the structure's symmetry forbids. Where it makes a site's atoms differ, the largest is given. An NQR line leaves out the hyperfine field of that order, which would split it.", "The remaining notes are on the crystal's structure and ground state.", "Without a U, r²SCAN+rVV10 can turn an insulating oxide or halide with moments into a metal.", "r²SCAN+rVV10 can give a metal moments that are too large, or that the real one lacks, and can choose the wrong order."], "caution": "Some of these results are doubtful; see the notes after them.", "values": {"sites": {"Cs": {"Vzz_1e21_V_per_m2": 4.97, "asymmetry": 0.69, "isotope": "133Cs", "quadrupole_coupling_size_MHz": 0.413, "highest_NQR_line_MHz": 0.084}, "K": {"Vzz_1e21_V_per_m2": -1.23, "asymmetry": 0.27, "isotope": "39K", "quadrupole_coupling_size_MHz": 1.79, "highest_NQR_line_MHz": 0.907}, "Ru": {"Vzz_1e21_V_per_m2": 20.6, "asymmetry": 0.05, "isotope": "101Ru", "quadrupole_coupling_size_MHz": 229, "highest_NQR_line_MHz": 68.8}, "Cl1": {"Vzz_1e21_V_per_m2": 18.3, "asymmetry": 0.22, "Vzz_axis": "towards a neighbouring Ru", "isotope": "35Cl", "quadrupole_coupling_size_MHz": 36.2, "highest_NQR_line_MHz": 18.3}, "Cl2": {"Vzz_1e21_V_per_m2": 26.7, "asymmetry": 0.01, "Vzz_axis": "along a (towards a neighbouring Cl)", "isotope": "35Cl", "quadrupole_coupling_size_MHz": 52.8, "highest_NQR_line_MHz": 26.4}, "Cl3": {"Vzz_1e21_V_per_m2": 17.7, "asymmetry": 0.19, "Vzz_axis": "towards a neighbouring Ru", "isotope": "35Cl", "quadrupole_coupling_size_MHz": 35.0, "highest_NQR_line_MHz": 17.6}}}, "structure": {"cell": {"a": 5.591, "b": 6.661, "c": 9.048, "beta": 107.14}, "sites": [["Cs", "1a", 0, 0, 0], ["K", "2n", 0.3475, 0.5, 0.6876], ["Ru", "1c", 0, 0, 0.5], ["Cl", "2m", 0.3501, 0, 0.7219], ["Cl", "2n", 0.2462, 0.5, 0.002], ["Cl", "4o", 0.1717, 0.2469, 0.3798]], "relaxed_in": "r²SCAN+rVV10", "starting_structure": "a calculated one from the Alexandria database"}, "ground_state": {"method": "r²SCAN+rVV10", "program": "dft", "energy_above_hull_meV_per_atom": 50, "magnetic_order": "ferrimagnetic", "kind_of_order_is_decided_in_this_method": false}, "notes_on_the_results": {"notes": ["By Löwdin's projections, Cl1's p orbital along the axis of Vzz holds 1.60 electrons, and the two across it 1.91 each on average; Cl2's p orbital along the axis of Vzz holds 1.48 electrons, and the two across it 1.93 each on average; Cl3's p orbital along the axis of Vzz holds 1.62 electrons, and the two across it 1.90 each on average. These counts move charge from anions to cations, so they compare only between sites with like neighbours, and to about 0.03 electron. In our tests such counts followed large changes of a gradient, but not always those of about 10%.", "At Cs, K and Ru, a coarser mesh of k-points may change the gradient by up to a quarter, or by 0.04 × 10²¹ V/m² where it is small.", "The remaining notes are on the crystal's structure and ground state.", "The ground state leaves out spin–orbit coupling, which is strong on Ru, and can change or remove the moments, and with them the order and any gap."]}, "run_times": {"this_property": ["r²SCAN+rVV10 single point with electric field gradients, 2 runs (24 atoms, spin-polarised): 89 s (288 k-points) and 2.3 min (160 k-points) on 16 vCPUs.", "r²SCAN+rVV10 single point (24 atoms, 168 k-points, spin-polarised): 3.6 min on 16 vCPUs (Intel Xeon).", "Together these used 2.0 vCPU-hours."]}}